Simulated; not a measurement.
{"formula": "LiPr2IrO6", "space_group": "P2_1/c", "property": "relaxed structure and formation energy", "method": {"name": "r²SCAN", "program": "our DFT code", "known_error": "On compounds of trivalent lanthanides with 4f in the core in our tests, it missed measured volumes by 1.5% and five formation enthalpies by 0.1 eV per atom on average. Its competing phases and elements may have used any of our builds. Put on one zero, their energies agreed within 0.13 meV per atom in nine of ten, but about one magnetic run in fifty ended in another state."}, "notes": ["A learned potential took the relaxation's first steps, and DFT finished it. No distortion of lower symmetry was looked for, except any that an order of spins or orbitals brings, so the crystal may be unstable against one.", "The values with spin–orbit coupling rest on a further run, with no atom moved and the spins started along c. All the others leave it out.", "The hull is built from a list of measured and predicted phases of these elements, in the same method. Most of those were relaxed by a learned potential and then loosely by DFT, which in a few left the potential's cell as it was.", "A label such as O1 counts that element's sites, in the structure's order.", "The formation energy is relative to bcc Li, double hcp Pr, fcc Ir and O₂ molecules.", "Our list of phases has no other structure of this formula, so none was compared.", "Pr is calculated as trivalent, with its 4f electrons held in the core, so their moment and levels are left out. Its PAW file is pslibrary's, regenerated with an added f projector that was set by agreement with VASP.", "Holding 4f in the core leaves false steps in formation energy from one lanthanide to the next. In our tests against measurement, and relative to La₂O₃, the sesquioxides in plain r²SCAN are bound too weakly by 0.4 eV for each Pr, 0.25 for Nd and 0.1 for Sm, and too strongly by up to 0.1 for Tb to Er and 0.2 for Tm. Gd's and Lu's, with 4f in the valence, are 0.15 and 0.2 too weak on that scale. The steps are smaller in alloys. The energy above the hull mostly cancels these steps. A frozen 4f shell overstates the lanthanides' contraction. In our r²SCAN tests against measured cells, insulators' volumes were typically 2% too large with Pr or Nd and 1 to 2% too small with Dy to Tm, against 0.5% too large with Y, La or Lu. Pr's filled 4f level can really lie above the anions' bands, and narrow the gap greatly. Pr₂O₃'s measured optical gap is 3.9 eV (quoted by Boust et al., arXiv:2110.00400), while in our test HSE06 gave 5.3 with Pr's 4f shell frozen.", "Its gap is called direct or indirect in the zone of the magnetic cell, which is twice as large as the crystal's primitive cell and folds its bands.", "Its values with spin–orbit coupling are our DFT code's without it, plus the changes that VASP finds in r²SCAN, since our DFT code can't add it with our PAW files that hold 4f electrons in the core.", "The magnetic orders were compared without spin–orbit coupling, which is strong on Ir, and can change which is lowest.", "r²SCAN can choose the wrong magnetic order, or give one to a crystal that really has none."], "caution": "Some of these results are doubtful; see the notes after them.", "values": {"formation_energy_eV_per_atom": -2.51, "energy_above_hull_meV_per_atom": 0, "band_gap_eV": 0.35, "gap_is_direct": true, "least_direct_gap_eV": 0.35, "density_g_per_cm3": 7.85, "volume_Å3_per_atom": 12.2, "magnetic_order_without_4f_moments": "antiferromagnetic", "kind_of_order_is_decided_in_this_method": true, "net_moment_without_4f_moments_μB_per_formula_unit": 0.0, "formation_energy_with_spin_orbit_eV_per_atom": -2.513, "band_gap_with_spin_orbit_eV": 0.37, "dimensions_of_bonding": 3, "is_polar": false, "nearest_neighbours_Å": {"Ir–O": 1.93, "Li–O": 2.05, "Pr–O": 2.39}, "neighbours": {"Li": "6 O (2 at 2.05, 2 at 2.10 and 2 at 2.15 Å) [LiO₆ octahedron]", "Pr": "8 O at 2.39 to 2.75 Å [1 more O at 3.14 Å]", "Ir": "6 O (2 at 1.93 and 4 at 1.99 Å) [IrO₆ octahedron]", "O1": "1 Ir at 1.99 Å, 1 Li at 2.10 Å and 3 Pr (1 at 2.41, 1 at 2.60 and 1 at 2.66 Å)", "O2": "1 Ir at 1.93 Å, 1 Li at 2.15 Å and 3 Pr (1 at 2.46, 1 at 2.63 and 1 at 2.75 Å)", "O3": "1 Ir at 1.99 Å, 1 Li at 2.05 Å and 2 Pr at 2.39 and 2.42 Å"}, "shortest_distances_of_other_pairs_Å": {"Li–Pr": 3.15, "Pr–Ir": 3.19, "Pr–Pr": 3.84, "Li–Ir": 3.93}, "lowest_mixture_of_other_formulas": [{"formula": "Pr5Ir2O12", "space_group": "C2/m", "share_of_atoms": 0.633, "formation_energy_eV_per_atom": -2.722, "structure_is_from": "Alexandria"}, {"formula": "Li4IrO5", "space_group": "P-1", "share_of_atoms": 0.25, "formation_energy_eV_per_atom": -1.69, "structure_is_by_analogy": true}, {"formula": "Pr6IrO12", "space_group": "R-3", "share_of_atoms": 0.079, "formation_energy_eV_per_atom": -3.018, "structure_is_from": "Alexandria"}, {"formula": "Pr2IrO6", "space_group": "P2_12_12_1", "share_of_atoms": 0.037, "formation_energy_eV_per_atom": -2.406, "structure_is_by_analogy": true}], "energy_above_that_mixture_meV_per_atom": -34}, "measured": ["Measured at an unlisted temperature: a = 5.459 Å, b = 5.722 Å, c = 9.450 Å and β = 125.07° (Journal of Solid State Chemistry 178, 200, 2005; COD 1535683). The relaxed volume is 1.0% larger. In the measured cell, the relaxed fractional coordinates put every atom within 0.05 Å of its measured place.", "Measured: volume 12.08 Å³/atom (diffraction)."], "structure": {"cell": {"a": 5.446, "b": 5.708, "c": 9.432, "beta": 123.65}, "sites": [["Li", "2a", 0, 0, 0], ["Pr", "4e", 0.2316, 0.0639, 0.7459], ["Ir", "2d", 0.5, 0, 0.5], ["O", "4e", 0.1586, 0.1942, 0.4537], ["O", "4e", 0.2726, 0.7183, 0.4558], ["O", "4e", 0.3367, 0.0221, 0.2524]], "relaxed_in": "r²SCAN", "before_relaxation": {"source": "a measured one from the Crystallography Open Database", "space_group": "P2_1/c", "cell": {"a": 5.459, "b": 5.722, "c": 9.45, "beta": 125.07}, "sites": [["Li", "2a", 0, 0, 0], ["Pr", "4e", 0.235, 0.0628, 0.7489], ["Ir", "2d", 0.5, 0, 0.5], ["O", "4e", 0.1615, 0.1885, 0.4551], ["O", "4e", 0.2669, 0.713, 0.4515], ["O", "4e", 0.345, 0.026, 0.2547]]}}, "notes_on_the_results": {"notes": ["Through its 6 O, Li shares faces with 2 Pr, edges with 4 Pr, and corners with 2 Pr and 6 Ir. Through its 8 O, Pr shares faces with 1 Li and 1 Ir, edges with 2 Li, 4 Pr and 2 Ir, and corners with 1 Li, 6 Pr and 1 Ir. Through its 6 O, Ir shares faces with 2 Pr, edges with 4 Pr, and corners with 6 Li and 2 Pr.", "The relaxed crystal is itself among the listed phases, one from the Materials Project, and the Materials Project or the COD lists a sample in its space group.", "In VASP's r²SCAN, the gap with spin–orbit coupling is 0.37 eV, against 0.36 eV without it. Spin–orbit coupling changes the gap by at most a third, and on average narrows the direct gaps by under a third of the least one, so the bands are taken not to be inverted by it. Its band edges weren't searched for again with spin–orbit coupling, so its gap with that may be too wide.", "Without a U, the gap in r²SCAN of a compound with moments on an open d shell can be several times too narrow.", "By the formula's charges, its Ir has four 5d electrons, and in an octahedron spin–orbit coupling usually leaves such an ion with no moment (J = 0). So the real crystal may well have no moments on Ir, and no order of them. In our tests K₂OsBr₆ and Ba₂YIrO₆ kept their moments even with the coupling, though both are really non-magnetic (Warzanowski et al., doi:10.1103/PhysRevB.108.125120, 2023; and Hammerath et al., arXiv:1707.06027, 2017)."]}, "run_times": {"relaxation_and_ground_state": ["The learned potential PET-OMat, first guess at the structure, which DFT may not use (20 atoms): 9 s on 4 vCPUs (Intel Xeon).", "Our DFT code, r²SCAN single point, 2 runs (20 atoms): 12 s (60 k-points, light settings) and 20 s (36 k-points, spin-polarised) on 4 vCPUs (AMD EPYC).", "Our DFT code, r²SCAN single point, 14 runs (spin-polarised): from 9 s (20 atoms, 60 k-points, light settings) to 48 s (40 atoms, 96 k-points) on 16 vCPUs (AMD EPYC), summing to 5.3 min.", "Our DFT code, r²SCAN relaxation, 3 runs (spin-polarised): from 33 s (40 atoms, 36 k-points, 7 steps) to 43 s (20 atoms, 160 k-points, 9 steps) on 16 vCPUs (AMD EPYC), summing to 1.9 min.", "Our DFT code, r²SCAN single point with band energies, 3 runs (40 atoms, 96 k-points, spin-polarised): from 69 s (bands at 10 k-points) to 2.3 min (bands at 98 k-points) on 16 vCPUs (AMD EPYC), summing to 4.7 min."]}}